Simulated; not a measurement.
{"formula": "B6As", "space_group": "R-3m", "property": "point defect", "of": {"defect": "As vacancy"}, "method": {"name": "DD-RSH-CAM supercell at one k-point, with the atoms held where r²SCAN left them after a search in PBEsol, and corrected for its size, with a higher spin's energy counted from its closed shell's by a second code", "program": "VASP 6.6.1, with our DFT code for the band gap and the permittivities, our DFT code for the step to the valence-band top, our DFT code for the energy of a higher spin against its closed shell, and pydefect 0.10.1 for the correction", "known_error": "This sort of defect wasn't checked systematically, but donors' levels deeper than 0.1 eV were 0.4 eV from measured ones on average, and anion vacancies' 0.2 eV. Any check of this hybrid's levels against measurement, here or in the notes, used r²SCAN's step from the supercell's highest filled level to the valence-band top. None was repeated with the hybrid's own step, which is used here. That step is calculated in our DFT code, and is taken to be the same in VASP. None of those checks against measurement had a state whose energy was counted from its closed shell's by a second code, as one is here."}, "notes": ["Charges from +3 to −3 were calculated, in a supercell of 112 atoms whose images lie 10.6 Å apart. There, at one mean-value k-point, away from Γ, VASP relaxed 20 defect structures with PBEsol, and then, with r²SCAN, the best at each charge that the defect held. A relaxation stops, often at its first step in the second functional, once it is predicted to gain under 4 meV more in the first or 8 meV in the second, and that gain is counted. One that runs out of steps may have up to 50 meV left. The size correction (after Kumagai and Oba) uses a static permittivity of 7.5 to 8.2 by axis.", "The remaining notes are on the crystal's structure and ground state.", "The gap in r²SCAN is typically 20 to 30% too narrow, by our tests."], "structure": {"cell": {"a": 6.132, "c": 11.896}, "sites": [["B", "18h", 0.1033, 0.8967, 0.3816], ["B", "18h", 0.1503, 0.8497, 0.5279], ["As", "6c", 0, 0, 0.1004]], "relaxed_in": "r²SCAN", "starting_structure": "a calculated one from the Materials Project"}, "values": {"host_band_gap_eV": 3.54, "stable_charges": null, "transition_levels": [{"charges": "+1/0", "above_valence_band_eV": 1.67, "below_conduction_band_eV": 1.87}, {"charges": "0/-1", "above_valence_band_eV": 2.72, "below_conduction_band_eV": 0.82}, {"charges": "-1/-2", "above_valence_band_eV": 3.15, "below_conduction_band_eV": 0.39}]}, "ground_state": {"method": "r²SCAN", "program": "our DFT code", "energy_above_hull_meV_per_atom": 0, "magnetic_order": "none"}, "notes_on_the_results": {"notes": ["VASP then ran DD-RSH-CAM on five of the defect's structures and on the perfect cell, with the atoms held. Those are the states that were stable in r²SCAN or might become so, and the hybrid hasn't tested any other charge. The valence-band top is the perfect cell's highest level, moved by DD-RSH-CAM's own step from its k-point to the true top, and the gap of 3.5 eV is DD-RSH-CAM's by our DFT code. The step from the perfect cell's highest filled level to the valence-band top is 0.38 eV, by two DD-RSH-CAM runs in our DFT code on r²SCAN's structures: the perfect supercell at its one k-point, and the crystal's own cell on a k-mesh. Having only one k-point shifts that level, usually downwards through the exact exchange, and counting the step from it cancels that error. DD-RSH-CAM's share of exact exchange falls from 100% at short range to 14% at long range, which is the inverse of the crystal's electronic permittivity, and is half way between at 0.3 Å.", "The level (+1/0) lies 1.67 eV above the valence-band top and 1.87 eV below the conduction-band bottom. (0/−1) lies 2.72 eV above the valence-band top and 0.82 eV below the conduction-band bottom. (−1/−2) lies 3.15 eV above the valence-band top and 0.39 eV below the conduction-band bottom.", "At a charge of +1, its 3 nearest B (at first 2.00 Å away) move about 0.1 Å outwards, and its nearest As (at first 2.39 Å away) moves about 0.25 Å inwards. At a charge of 0, with one unpaired electron and 53% of the atoms' spin on one As, its 3 nearest B (at first 2.00 Å away) move by under 0.05 Å on average, and its nearest As (at first 2.39 Å away) moves about 0.1 Å inwards. At a charge of −1, with two unpaired electrons and 61% of the atoms' spin on two B and one As, its 3 nearest B (at first 2.00 Å away) move by under 0.05 Å on average, and its nearest As (at first 2.39 Å away) moves about 0.2 Å inwards. At a charge of −2, with one unpaired electron and 75% of the atoms' spin on three B, its 3 nearest B (at first 2.00 Å away) move about 0.05 Å inwards, and its nearest As (at first 2.39 Å away) moves about 0.25 Å inwards.", "Where a closed shell's last filled and first empty orbitals lay close in energy and were at least partly localised, our DFT code relaxed it in r²SCAN both without spin and as a triplet. For the charge of −1, where they lay 0.49 eV apart, the triplet was then relaxed in VASP too, and there it lies 0.12 eV lower than the closed shell, and so takes its place. So the spin at −1 is unsure in r²SCAN. Our DFT code then ran DD-RSH-CAM on both spins, each held at its own structure in r²SCAN. The higher spin's energy is VASP's for the closed shell plus our DFT code's difference, and its atoms' spins are our DFT code's, by Hirshfeld's partition. In DD-RSH-CAM the triplet at −1 is 0.01 eV lower than the closed shell, and takes its place. That is too near for DD-RSH-CAM to settle the spin. No state with opposed spins and no net moment was sought.", "Each charge's spin was chosen in PBEsol, unless a triplet was run as above, and at a k-point that splits degenerate levels, so a higher one may be the true one.", "Separate calculations, on this crystal or similar ones, suggest that, at a charge of −2 or −3, the vacancy may have a lower structure than this search found, in which an atom of another element has left its own site for the empty one. So the values that this is estimated to change most aren't given, and others may be off by some tenths of an eV. The other values and notes are for the structures that were found, which may persist behind a barrier that wasn't calculated."]}, "run_times": {"this_property": ["Our DFT code, r²SCAN DFPT permittivity and Born charges with their ground state (14 atoms, 5×5×5 k-mesh, further k-points of its own for the field's response): 33 s on 4 vCPUs (Intel Xeon).", "Our DFT code, RPA@r²SCAN dielectric matrix at one q-point with its ground state (14 atoms, 4 k-points, 1,159 empty bands, 150 eV screening cutoff): 11 s on 16 vCPUs (AMD EPYC).", "Our DFT code, DD-RSH-CAM single point (14 atoms, 80 k-points): 24 s on 16 vCPUs (AMD EPYC).", "Our DFT code, DD-RSH-CAM's screened stand-in single point with band energies (14 atoms, 80 k-points, bands at 5 k-points): 50 s on 16 vCPUs (AMD EPYC).", "Our DFT code, r²SCAN single point (14 atoms, 80 k-points): 4 s on 4 vCPUs (AMD EPYC 9R14).", "Our DFT code, HSE06 single point with band energies (14 atoms, 80 k-points, bands at 5 k-points): 41 s on 16 vCPUs (AMD EPYC).", "Our DFT code, r²SCAN single point with band energies (14 atoms, 175 k-points, bands at 4 k-points): 8 s on 4 vCPUs (AMD EPYC).", "Our DFT code, r²SCAN DFPT Γ-point phonons, permittivity and Born charges with their ground state (14 atoms, 5×5×5 k-mesh, further k-points of its own for the field's response): 18 s on 16 vCPUs (AMD EPYC).", "pydefect, finite-size charge corrections, 30 runs: 2 to 4 s each on 4 vCPUs, summing to 71 s.", "Our DFT code, r²SCAN relaxation of a supercell's atoms, to compare its spins, 2 runs (111 atoms, 1 k-point): 41 s (1 step) and 5.8 min (spin-polarised, 4 steps) on 4 vCPUs (Intel Xeon).", "Our DFT code, DD-RSH-CAM single point of a supercell, to compare its spins, 2 runs (111 atoms, 1 k-point): 3.0 min and 5.6 min (spin-polarised) on 4 vCPUs (Intel Xeon).", "Our DFT code, DD-RSH-CAM single point of the perfect supercell for the step to the valence-band top (112 atoms, 1 k-point): 14 s on 16 vCPUs (Intel Xeon).", "Our DFT code, DD-RSH-CAM single point with band edges for the step to the valence-band top (14 atoms, 125 k-points): 9 s on 16 vCPUs (Intel Xeon).", "Its runs, timed or not, include those on the perfect crystal, and the semilocal search for the defect's structures."]}}